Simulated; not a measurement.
{"formula": "SbSI", "space_group": "Pnma", "property": "infrared spectrum", "method": {"name": "r²SCAN+rVV10, from the harmonic vibrations at Γ and the Born charges, with the response to a field in r²SCAN", "program": "dft", "known_error": "In our tests of r²SCAN on 200 measured infrared and Raman lines of 41 crystals, half of the frequencies were within 1.6% and nine in ten within 7%, soft ones worst, but no intensity was compared with a measurement."}, "notes": ["By symmetry, the optical modes are 6Ag + 3B1g + 6B2g + 3B3g, seen in Raman spectra alone; 5B1u + 2B2u + 5B3u, seen in infrared spectra alone; and 3Au, seen in neither.", "Only a few kinds of bond are examined in naming a mode's motion, so it may also stretch others.", "The lines are at their harmonic, transverse frequencies. Stability away from Γ wasn't calculated. Intensities are areas, averaged over directions and for a mole of the formula as it's written. A relative one has the largest as 100, and is null where symmetry forbids the line. Brackets give the direction of the field that is absorbed. Only the main shares of the kinetic energy are given.", "The values leave out spin–orbit coupling.", "The remaining notes are on the crystal's structure and ground state.", "The gap in r²SCAN+rVV10 is typically 20 to 30% too narrow, by our tests.", "With spin–orbit coupling a gap in r²SCAN+rVV10 is usually too narrow, so it needn't be nearer the real one than the gap without."], "caution": "The crystal's structure or ground state is in some doubt; see the notes after the results.", "values": {"infrared_active_lines": 12, "strongest_line_cm-1": 31, "its_intensity_km_per_mol": 520, "total_intensity_km_per_mol": 1283, "highest_polar_longitudinal_frequency_cm-1": 331, "lines": [{"frequency_cm-1": 25, "symmetry": "Au", "relative_intensity": null, "raman_active": false, "kinetic_energy": "Sb 91%"}, {"frequency_cm-1": 29, "symmetry": "B3u (∥ a)", "relative_intensity": 0, "raman_active": false, "kinetic_energy": "I 51%, Sb 39%"}, {"frequency_cm-1": 31, "symmetry": "B2u (∥ b)", "relative_intensity": 100, "raman_active": false, "kinetic_energy": "Sb 55%, I 44%"}, {"frequency_cm-1": 38, "symmetry": "B1g", "relative_intensity": null, "raman_active": true, "kinetic_energy": "Sb 100%"}, {"frequency_cm-1": 39, "symmetry": "Ag", "relative_intensity": null, "raman_active": true, "kinetic_energy": "I 70%, Sb 26%"}, {"frequency_cm-1": 47, "symmetry": "B3g", "relative_intensity": null, "raman_active": true, "kinetic_energy": "Sb 98%"}, {"frequency_cm-1": 50, "symmetry": "B2g", "relative_intensity": null, "raman_active": true, "kinetic_energy": "I 79%, Sb 17%"}, {"frequency_cm-1": 53, "symmetry": "Au", "relative_intensity": null, "raman_active": false, "kinetic_energy": "I 89%"}, {"frequency_cm-1": 54, "symmetry": "B1u (∥ c)", "relative_intensity": 4, "raman_active": false, "kinetic_energy": "Sb 71%, S 15%"}, {"frequency_cm-1": 63, "symmetry": "B1u (∥ c)", "relative_intensity": 0, "raman_active": false, "kinetic_energy": "I 93%"}, {"frequency_cm-1": 70, "symmetry": "B2g", "relative_intensity": null, "raman_active": true, "kinetic_energy": "I 68%, Sb 30%"}, {"frequency_cm-1": 72, "symmetry": "Ag", "relative_intensity": null, "raman_active": true, "kinetic_energy": "I 67%, Sb 32%"}, {"frequency_cm-1": 75, "symmetry": "B1g", "relative_intensity": null, "raman_active": true, "kinetic_energy": "I 99%"}, {"frequency_cm-1": 78, "symmetry": "B3u (∥ a)", "relative_intensity": 2, "raman_active": false, "kinetic_energy": "I 52%, Sb 39%"}, {"frequency_cm-1": 79, "symmetry": "B3g", "relative_intensity": null, "raman_active": true, "kinetic_energy": "I 98%"}, {"frequency_cm-1": 110, "symmetry": "Ag", "relative_intensity": null, "raman_active": true, "kinetic_energy": "I 49%, Sb 47%"}, {"frequency_cm-1": 114, "symmetry": "B1u (∥ c)", "relative_intensity": 15, "raman_active": false, "kinetic_energy": "I 47%, Sb 43%"}, {"frequency_cm-1": 117, "symmetry": "B3u (∥ a)", "relative_intensity": 2, "raman_active": false, "kinetic_energy": "I 51%, Sb 39%"}, {"frequency_cm-1": 121, "symmetry": "B2g", "relative_intensity": null, "raman_active": true, "kinetic_energy": "Sb 62%, I 32%"}, {"frequency_cm-1": 140, "symmetry": "Ag", "relative_intensity": null, "raman_active": true, "kinetic_energy": "Sb 76%"}, {"frequency_cm-1": 151, "symmetry": "B2g", "relative_intensity": null, "raman_active": true, "kinetic_energy": "Sb 67%, I 21%"}, {"frequency_cm-1": 175, "symmetry": "B2u (∥ b)", "relative_intensity": 76, "raman_active": false, "kinetic_energy": "S 87%", "motion": "stretches Sb–S"}, {"frequency_cm-1": 176, "symmetry": "Au", "relative_intensity": null, "raman_active": false, "kinetic_energy": "S 91%", "motion": "stretches Sb–S"}, {"frequency_cm-1": 220, "symmetry": "B1g", "relative_intensity": null, "raman_active": true, "kinetic_energy": "S 99%", "motion": "stretches Sb–S"}, {"frequency_cm-1": 222, "symmetry": "B3g", "relative_intensity": null, "raman_active": true, "kinetic_energy": "S 99%", "motion": "stretches Sb–S"}, {"frequency_cm-1": 236, "symmetry": "Ag", "relative_intensity": null, "raman_active": true, "kinetic_energy": "S 89%", "motion": "stretches Sb–S"}, {"frequency_cm-1": 242, "symmetry": "B1u (∥ c)", "relative_intensity": 20, "raman_active": false, "kinetic_energy": "S 83%, Sb 17%", "motion": "stretches Sb–S"}, {"frequency_cm-1": 243, "symmetry": "B2g", "relative_intensity": null, "raman_active": true, "kinetic_energy": "S 84%, Sb 15%", "motion": "stretches Sb–S"}, {"frequency_cm-1": 250, "symmetry": "B3u (∥ a)", "relative_intensity": 2, "raman_active": false, "kinetic_energy": "S 80%, Sb 19%", "motion": "stretches Sb–S"}, {"frequency_cm-1": 317, "symmetry": "B1u (∥ c)", "relative_intensity": 17, "raman_active": false, "kinetic_energy": "S 80%, Sb 19%", "motion": "stretches Sb–S"}, {"frequency_cm-1": 322, "symmetry": "Ag", "relative_intensity": null, "raman_active": true, "kinetic_energy": "S 91%", "motion": "stretches Sb–S"}, {"frequency_cm-1": 324, "symmetry": "B3u (∥ a)", "relative_intensity": 9, "raman_active": false, "kinetic_energy": "S 80%, Sb 20%", "motion": "stretches Sb–S"}, {"frequency_cm-1": 325, "symmetry": "B2g", "relative_intensity": null, "raman_active": true, "kinetic_energy": "S 90%", "motion": "stretches Sb–S"}]}, "structure": {"cell": {"a": 8.632, "b": 4.086, "c": 10.234}, "sites": [["Sb", "4c", 0.1174, 0.25, 0.1239], ["S", "4c", 0.3459, 0.25, 0.4549], ["I", "4c", 0.0092, 0.25, 0.6731]], "relaxed_in": "r²SCAN+rVV10", "starting_structure": "a measured one from the Crystallography Open Database"}, "ground_state": {"method": "r²SCAN+rVV10", "program": "dft", "energy_above_hull_meV_per_atom": 0, "magnetic_order": "none"}, "notes_on_the_results": {"notes": ["The Born charges, as means over directions and each element's atoms, are 4.28 for Sb, −2.21 for S and −2.06 for I. A line's dipole needn't follow from the mean Born charges, since their principal values run from 1.97 to 6.95 for Sb, from −3.88 to −0.70 for S and from −3.07 to −0.63 for I.", "The remaining notes are on the crystal's structure and ground state.", "Only estimates put some other structures of this formula higher, so one may still be lower. They rest on stored DFT results in the DFT code's r²SCAN, shifted by a fit to the scale of the DFT code's r²SCAN+rVV10. Only the shift depends on structures that a learned potential relaxed."]}, "run_times": {"this_property": ["r²SCAN+rVV10 finite-difference Γ-point phonons with their ground state (12 atoms, 40 k-points): 68 s on 16 vCPUs (Intel Xeon).", "r²SCAN DFPT permittivity and Born charges with their ground state (12 atoms, 40 k-points, further k-points of its own for the field's response): 70 s on 16 vCPUs (AMD EPYC).", "Together these used 37 vCPU-minutes."]}}